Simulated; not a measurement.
{"formula": "Cs2HgCdCl6", "space_group": "Fm-3m", "property": "spin–orbit splittings at the band edges", "method": {"name": "r²SCAN with spin–orbit coupling", "program": "dft", "known_error": "In our tests on 11 semiconductors with no atom heavier than tellurium, r²SCAN's split-off energies were typically 5% under the measured ones (in Carrier and Wei, arXiv:cond-mat/0403409), while its gaps are usually too narrow, and its spin splittings have had only one test against measurement (Sakano et al., arXiv:1205.3005)."}, "notes": ["The bands, and so the gap, were made self-consistent with spin–orbit coupling, with no atom moved.", "The crystal has an inversion, which with time reversal keeps every level twofold, so no band's spins are split."], "caution": "The crystal's structure or ground state is in some doubt; see the notes after the results.", "values": {"r²SCAN_gap_without_the_coupling_eV": 1.07, "r²SCAN_gap_with_the_coupling_eV": 1.04, "valence_top_at": "Γ", "conduction_bottom_at": "Γ", "valence_spin_splitting_meV": 0, "valence_spin_splitting_coefficient_α_eV_Å": 0, "conduction_spin_splitting_meV": 0, "conduction_spin_splitting_coefficient_α_eV_Å": 0}, "structure": {"cell": {"a": 10.502}, "sites": [["Cs", "8c", 0.25, 0.25, 0.25], ["Hg", "4a", 0, 0, 0], ["Cd", "4b", 0.5, 0.5, 0.5], ["Cl", "24e", 0.2521, 0, 0]], "relaxed_in": "r²SCAN+rVV10", "starting_structure": "a calculated one from the Alexandria database"}, "ground_state": {"method": "r²SCAN+rVV10", "program": "dft", "energy_above_hull_meV_per_atom": 7, "magnetic_order": "none"}, "notes_on_the_results": {"notes": ["Without the coupling, neither edge is a threefold level that lies clear of the other bands, so no split-off energy is given.", "The remaining notes are on the crystal's structure and ground state.", "The crystal's relaxation began in space group I4/mmm with 10 atoms in the primitive cell, and ended within 0.03 Å of the higher symmetry of space group Fm-3m.", "At its size, the gap in r²SCAN+rVV10 is typically 20 to 40% too narrow, by our tests, and can be under half the real one."]}, "run_times": {"this_property": ["r²SCAN single point, 2 runs (10 atoms): 5 s (5×5×5 k-mesh) and 6 s (3×3×3 k-mesh) on 4 vCPUs.", "r²SCAN single point with band energies, 2 runs (10 atoms, 3×3×3 k-mesh): 8 s (bands at 37 k-points) and 9 s (bands at 14 k-points) on 4 vCPUs.", "r²SCAN+SOC single point with band energies (10 atoms, 3×3×3 k-mesh, with a search for the band edges over many further k-points): 12 s on 16 vCPUs (Intel Xeon).", "Together these used 5.1 vCPU-minutes."]}}